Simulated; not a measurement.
{"formula": "La6Mg23Sb", "space_group": "Fm-3m", "property": "surface energy and work function", "of": {"face": "(1 1 0)", "terminations": ["La2Mg11Sb, with 2 Mg at 1.62 Å beneath it as cut", "2 Mg, with 2 La at 0.63 Å beneath it as cut"]}, "method": {"name": "r²SCAN on a slab", "program": "dft", "known_error": "In our r²SCAN tests, work functions were 0.2 eV too low on average and up to 0.7 (37 faces of 16 crystals), and five elements' mean surface energies within 21% of measurement; compounds' are untested."}, "notes": ["The surface stress is rough: in our test on one face of a metal, it went from 0.8 to 1.9 N/m with the mesh and the thickness.", "The slab's two sides differ, so its energy and stress are their means, and any pair of numbers is in the order of the terminations.", "The slab is bare and stoichiometric. A learned potential (PET-OMat) chose its cut and starting positions, from which r²SCAN relaxed it, with its middle held. A reconstruction may have been missed, and no other thickness was tried.", "The values leave out spin–orbit coupling."], "structure": {"cell": {"a": 14.712}, "sites": [["La", "24e", 0.2832, 0, 0], ["Mg", "4a", 0, 0, 0], ["Mg", "24d", 0, 0.25, 0.25], ["Mg", "32f", 0.1239, 0.1239, 0.1239], ["Mg", "32f", 0.328, 0.328, 0.328], ["Sb", "4b", 0.5, 0.5, 0.5]], "relaxed_in": "r²SCAN", "starting_structure": "a measured one from the Crystallography Open Database", "slab": {"atoms": 60, "thickness_A": 10.4, "surface_cell": {"a": 10.4, "b": 14.71, "gamma": 90.0}}}, "values": {"mean_surface_energy_J_per_m2": 0.9, "work_function_eV": [3.58, 3.42], "mean_tensile_surface_stress_averaged_over_directions_N_per_m": 0.4, "outer_atoms_move_out_from_slab_middle_A": [{"La": -0.08, "Mg": {"least": -0.21, "greatest": 0.03}, "Sb": 0.05}, {"Mg": -0.21}]}, "ground_state": {"method": "r²SCAN", "program": "dft", "energy_above_hull_meV_per_atom": 0, "magnetic_order": "none"}, "notes_on_the_results": {"notes": ["The cut breaks 18.3 Mg–Mg (3.01 to 3.25 Å), 13.1 La–Mg (3.48 to 3.71 Å) and 1.3 La–Sb (3.19 Å) bonds per nm², besides 2.6 Mg–Mg (3.65 Å) contacts, for the two new faces together.", "Another cut of this face gives 0.92 J/m², as the mean of its two sides."]}, "run_times": {"this_property": ["The learned potential PET-OMat, first guess at the structure, which DFT may not use (30 atoms): 7 s on 4 vCPUs (AMD EPYC).", "The learned potential PET-OMat, screening and relaxations of candidate slabs, 4 runs: from 41 s (at most 112 atoms, 1 face) to 2.4 min (at most 192 atoms, 4 faces) on 16 vCPUs, summing to 5.2 min.", "r²SCAN relaxation in a fixed cell, 6 runs (60 atoms, cell with vacuum): from 44 s (16 k-points, 5 steps) to 4.0 min (12 k-points, 5 steps) on 16 vCPUs, summing to 12 min.", "r²SCAN single point, 9 runs: from 71 s (60 atoms, 36 k-points, cell with vacuum) to 3.9 min (30 atoms, 312 k-points) on 16 vCPUs (Intel Xeon), summing to 23 min.", "Together these used 11 vCPU-hours.", "These runs were for 6 cuts of its faces together."]}}